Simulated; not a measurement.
{"formula": "LiLaZr2N4", "space_group": "Cmcm", "property": "relaxed structure and formation energy", "method": {"name": "r²SCAN", "program": "dft", "known_error": "On compounds other than oxides and halides in our tests, it missed measured formation enthalpies by 0.06 eV per atom and volumes by 1.6% on average. Its competing phases and elements may have used any of our builds. Put on one zero, their energies agreed within 0.13 meV per atom in nine of ten, but about one magnetic run in fifty ended in another state."}, "notes": ["A learned potential took the relaxation's first steps, and DFT finished it. No distortion of lower symmetry was looked for, except any that an order of spins or orbitals brings, so the crystal may be unstable against one.", "The hull is built from a list of measured and predicted phases of these elements, in the same method. Most of those were relaxed by a learned potential and then loosely by DFT, which in a few left the potential's cell as it was.", "In our tests the cohesive energies of 22 transition metals missed by 0.4 eV per atom on average, and a compound carries its elements' errors in proportion.", "A label such as N1 counts that element's sites, in the structure's order.", "The formation energy is relative to bcc Li, double hcp La, ω-Zr (lower in r²SCAN than its usual form) and N₂ molecules.", "Our list of phases has no other structure of this formula, so none was compared."], "caution": "Some of these results are doubtful; see the notes after them.", "values": {"formation_energy_eV_per_atom": -1.695, "energy_above_hull_meV_per_atom": 0, "cohesive_energy_eV_per_atom": 6.2, "band_gap_eV": 0.4, "gap_is_direct": false, "least_direct_gap_eV": 0.66, "density_g_per_cm3": 6.34, "volume_Å3_per_atom": 12.59, "magnetic_order": "none", "dimensions_of_bonding": 3, "is_polar": false, "nearest_neighbours_Å": {"Li–N": 1.91, "Zr–N": 2.16, "La–N": 2.47}, "neighbours": {"Li": "4 N (2 at 1.91 and 2 at 1.97 Å) [LiN₄ tetrahedron, angles 108 to 114°]", "La": "8 N (2 at 2.47, 4 at 2.72 and 2 at 3.00 Å), 3 Li (1 at 2.90 and 2 at 3.05 Å), 2 La at 3.32 Å and 10 Zr (2 at 3.57, 4 at 3.76 and 4 at 3.81 Å) [1 more N at 3.62 Å]", "Zr": "6 N at 2.16 to 2.31 Å, 2 Li at 2.73 Å, 5 Zr (1 at 3.20, 2 at 3.27 and 2 at 3.32 Å) and 5 La (1 at 3.57, 2 at 3.76 and 2 at 3.81 Å) [ZrN₆ octahedron, angles 84 to 96°]", "N1": "4 Zr at 2.31 Å and 2 La at 3.00 Å", "N2": "2 Li at 1.97 Å (114° apart), 2 Zr at 2.28 Å and 2 La at 2.47 Å", "N3": "1 Li at 1.91 Å, 3 Zr (1 at 2.16 and 2 at 2.23 Å) and 2 La at 2.72 Å"}, "shortest_distances_of_other_pairs_Å": {"Li–Li": 3.32}, "lowest_mixture_of_other_formulas": [{"formula": "LiZr2N3", "space_group": "Immm", "share_of_atoms": 0.75, "formation_energy_eV_per_atom": -1.701, "structure_is_by_analogy": true}, {"formula": "LaN", "space_group": "I4mm", "share_of_atoms": 0.25, "formation_energy_eV_per_atom": -1.531, "structure_is_from": "our own calculations"}], "energy_above_that_mixture_meV_per_atom": -36}, "structure": {"cell": {"a": 3.321, "b": 10.902, "c": 11.127}, "sites": [["Li", "4c", 0, 0.1626, 0.25], ["La", "4c", 0, 0.8968, 0.25], ["Zr", "8f", 0, 0.3652, 0.5569], ["N", "4a", 0, 0, 0], ["N", "4c", 0, 0.5645, 0.25], ["N", "8f", 0, 0.2611, 0.1086]], "relaxed_in": "r²SCAN", "before_relaxation": {"source": "a calculated one from the Alexandria database", "space_group": "Cmcm", "cell": {"a": 3.338, "b": 10.957, "c": 11.194}, "sites": [["Li", "4c", 0, 0.1612, 0.25], ["La", "4c", 0, 0.8962, 0.25], ["Zr", "8f", 0, 0.3656, 0.5567], ["N", "4a", 0, 0, 0], ["N", "4c", 0, 0.5623, 0.25], ["N", "8f", 0, 0.2619, 0.1096]]}}, "notes_on_the_results": {"notes": ["With a gap as narrow as this crystal's, r²SCAN can put the wrong valley lowest, as it does in Ge.", "Through its 4 N, Li shares edges with 3 La and 4 Zr, and corners with 2 Li (Li–N–Li 114°), 2 La and 2 Zr. Through its 8 N, La shares faces with 2 La, edges with 3 Li and 10 Zr, and corners with 2 Li, 2 La and 4 Zr. Through its 6 N, Zr shares edges with 2 Li, 5 La and 5 Zr, and corners with 1 Li, 2 La and 3 Zr (Zr–N–Zr 141 to 180°).", "The LaN in the mixture lies 12 meV per atom below a measured form, which is in space group Fm-3m (COD 1537959).", "The relaxed crystal is itself among the listed phases, one from Alexandria.", "No moments survive from a start with parallel spins.", "The band gap is indirect, from Γ to the zone-boundary point k = (0, 1, 0). The least direct gap lies at a point near k = (0, 0.89, 0). Here k is in the reciprocal axes of the conventional cell.", "In r²SCAN, a gap as narrow as this crystal's is often half the real one, or less."]}, "run_times": {"relaxation_and_ground_state": ["The learned potential PET-MAD, first guess at the structure, which DFT may not use (16 atoms): 12 s on 4 vCPUs (Intel Xeon).", "r²SCAN single point, 2 runs (16 atoms): 34 s (48 k-points, spin-polarised) and 53 s (192 k-points) on 4 vCPUs (Intel Xeon).", "r²SCAN relaxation (16 atoms, 96 k-points, 7 steps): 11 s on 16 vCPUs (Intel Xeon).", "r²SCAN single point with band energies (16 atoms, 180 k-points, bands at 124 k-points): 15 s on 16 vCPUs (Intel Xeon).", "r²SCAN single point with band energies, 2 runs (16 atoms, 180 k-points): 44 s (bands at 9 k-points) and 46 s (bands at 7 k-points) on 4 vCPUs (Intel Xeon).", "Together these used 20 vCPU-minutes."]}}